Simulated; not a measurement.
{"formula": "PtIn6Ga2O8", "space_group": "Fm-3m", "property": "dielectric response", "method": {"name": "r²SCAN perturbation theory, at 0 K", "program": "dft"}, "notes": ["In our tests on crystals that have gaps under 1.5 eV and no Pb or Bi, the electronic permittivity was up to 40% off.", "The indices and the reflectance, at normal incidence, hold well below the gap and above the vibrations, and the polarisability is by Clausius and Mossotti's relation.", "Tensors have x along a and y in the plane of a and b, and a Born tensor is that of the atom at its site's listed position, with a row for each direction of the field.", "The listed frequencies are harmonic, at Γ and transverse, with each degenerate set given once. Stability away from Γ wasn't calculated.", "The values leave out spin–orbit coupling.", "The remaining notes are on the crystal's structure and ground state.", "The gap of an oxide of Zn, Cd, In or tetravalent Sn in r²SCAN is often half the real one.", "With spin–orbit coupling a gap in r²SCAN is usually too narrow, so it needn't be nearer the real one than the gap without."], "caution": "Some of these results are doubtful; see the notes after them.", "values": {"static_permittivity": 14.6, "electronic_permittivity": 6.63, "ionic_permittivity": 8.01, "refractive_index": 2.58, "principal_refractive_indices": [2.575, 2.575, 2.575], "birefringence": 0.0, "reflectance_below_the_gap": 0.194, "electronic_polarisability_Å3_per_formula_unit": 39.3, "static_permittivity_tensor": [[14.6, 0, 0], [0, 14.6, 0], [0, 0, 14.6]], "electronic_permittivity_tensor": [[6.63, 0, 0], [0, 6.63, 0], [0, 0, 6.63]], "born_charges_e": [{"site": "Pt", "mean": -2.52}, {"site": "In", "mean": 3.07, "tensor": [[3.4, 0, 0], [0, 2.91, 0], [0, 0, 2.91]]}, {"site": "Ga", "mean": 2.84}, {"site": "O", "mean": -2.7, "tensor": [[-2.7, 0.18, 0.18], [0.18, -2.7, 0.18], [0.18, 0.18, -2.7]]}], "infrared_active_frequencies_cm-1": [122, 211, 246, 357, 549], "permittivity_that_each_adds": [0.28, 1.87, 0.02, 5.67, 0.18], "other_optical_frequencies_cm-1": [69, 103, 115, 181, 227, 254, 289, 337, 383, 403, 448, 491, 563, 626], "highest_polar_longitudinal_frequency_cm-1": 567}, "structure": {"cell": {"a": 10.03}, "sites": [["Pt", "4a", 0, 0, 0], ["In", "24e", 0.2537, 0, 0], ["Ga", "8c", 0.25, 0.25, 0.25], ["O", "32f", 0.3587, 0.3587, 0.3587]], "relaxed_in": "r²SCAN", "starting_structure": "a calculated one from the Materials Project"}, "ground_state": {"method": "r²SCAN", "program": "dft", "energy_above_hull_meV_per_atom": 0, "magnetic_order": "none"}, "notes_on_the_results": {"notes": ["The k-mesh may be coarse for the vibrations. It wasn't refined further, since a small error in their forces would change the static permittivity by under 4%.", "The least direct gap is only 1.01 eV in r²SCAN, whose gaps are usually too narrow, so the electronic permittivity and the figures that follow from it may be too large. In our tests r²SCAN's ε∞ was 7% above measurement in GaAs, but 29% in Cu₂O, whose band edge has d states.", "Of the 8.01 that the ions add to the mean permittivity, 5.67 comes from the vibration at 357 cm⁻¹ (kinetic energy 82% O and 13% Ga) and 1.87 from that at 211 cm⁻¹ (43% Ga, 37% In and 10% O). The lowest vibration that adds 0.1 or more is at 122 cm⁻¹ (40% Pt, 37% In and 20% Ga), and adds 0.28. The polar vibrations' mean frequency, weighted by what each adds and taken over inverse squares, is 275 cm⁻¹.", "The lowest optical vibration's kinetic energy is 95% In, and the highest one's 100% O.", "The structure's symmetry forbids piezoelectricity."], "on_the_method": {"known_error": "In our tests against measurements, in r²SCAN, electronic permittivities over 5, in transition metals' compounds, were typically 16% too high (12 crystals), and static ones under 20 in those compounds were 13% off (10, mostly measured at room temperature)."}}, "run_times": {"this_property": ["r²SCAN DFPT Γ-point phonons, permittivity and Born charges with their ground state (17 atoms, 5×5×5 k-mesh, 5×5×5 k-mesh for the density and further k-points of its own for the field's response): 1.8 min on 16 vCPUs (AMD EPYC)."]}}